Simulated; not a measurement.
{"formula": "Cs2PtI2Cl4", "space_group": "I4/mmm", "property": "effective masses", "method": {"name": "r²SCAN+rVV10 without spin–orbit coupling or phonons, as the bare bands' conductivity masses, averaged over each edge's carriers at 300 K", "program": "The DFT code and BoltzTraP2 26.3.1", "known_error": "In our tests against HSE06 with spin–orbit coupling, r²SCAN's mean masses were 8% off for the electrons of 12 semiconductors and 13% off for the holes of nine, which were mostly too light."}, "notes": ["A carrier's mass is the harmonic mean over directions.", "The distance to the next band is the least at one k-point, among the states within 0.1 eV of the edge.", "Spin–orbit coupling on its heavy atoms can change the masses markedly.", "Coordinates of k are in the reciprocal axes of the conventional cell.", "The remaining notes are on the crystal's structure and ground state.", "The ground state's two gaps alone don't show whether spin–orbit coupling has inverted the bands.", "With spin–orbit coupling a gap in r²SCAN+rVV10 is usually too narrow, unless the bands are inverted, so it needn't be nearer the real one than the gap without."], "caution": "Some of these results are doubtful; see the notes after them.", "values": {"electron_mass_mₑ": 0.07, "electron_masses_by_direction_mₑ": {"in the ab plane": 1.9, "along c": 0.024}, "electron_density_of_states_mass_mₑ": 0.37, "effective_density_of_conduction_states_at_300_K_per_cm3": 5.6e+18, "conduction_bottom_at": "zone-boundary point k = (0, 0, 1)", "distance_to_the_next_conduction_band_eV": 1.71, "hole_mass_mₑ": 0.097, "hole_masses_by_direction_mₑ": {"in the ab plane": 9.9, "along c": 0.033}, "hole_density_of_states_mass_mₑ": 2.0, "effective_density_of_valence_states_at_300_K_per_cm3": 7.2e+19, "valence_top_at": "near k = (0.21, 0.04, 0)", "distance_to_the_next_valence_band_eV": 0.22}, "structure": {"cell": {"a": 8.085, "c": 8.795}, "sites": [["Cs", "4d", 0, 0.5, 0.25], ["Pt", "2a", 0, 0, 0], ["I", "4e", 0, 0, 0.3342], ["Cl", "8h", 0.2028, 0.2028, 0]], "relaxed_in": "r²SCAN+rVV10", "starting_structure": "a calculated one, made by putting other elements into a structure from the Materials Project or the Crystallography Open Database and relaxing it with the learned potential PET-OMat"}, "ground_state": {"method": "r²SCAN+rVV10", "program": "dft", "energy_above_hull_meV_per_atom": 30, "magnetic_order": "none"}, "notes_on_the_results": {"notes": ["HSE06 puts the valence top at Γ, so the holes' masses may differ from these.", "With spin–orbit coupling the valence top is at Γ, so the holes' masses may differ from these.", "The remaining notes are on the crystal's structure and ground state.", "Started from a learned potential's guess instead, DFT relaxes the crystal into another form, with space group I4/mmm and 32.32 Å³ per atom, which is 22 meV per atom lower, and which the energy above the hull doesn't count.", "In r²SCAN+rVV10, a gap as narrow as this crystal's is often half the real one, or less."]}, "run_times": {"this_property": ["r²SCAN+rVV10 single point with band energies, 2 runs (9 atoms, 5×5×5 k-mesh): 6 s (bands at 1 k-point) and 9 s (bands at 27 k-points) on 4 vCPUs (AMD EPYC).", "r²SCAN+rVV10 single point with band energies, 5 runs (9 atoms, 5×5×5 k-mesh): from 9 s (bands at 132 k-points) to 22 s (bands at 320 k-points) on 16 vCPUs, summing to 67 s.", "BoltzTraP2, band interpolation and Boltzmann transport (9 atoms, 4 bands, 626 irreducible k-points): 15 s on 4 vCPUs (Intel Xeon).", "Together these used 20 vCPU-minutes."]}}